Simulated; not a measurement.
{"formula": "Ge4Se3S", "space_group": "P-1", "property": "a dopant's or impurity's charge states, levels and formation energy", "of": {"defect": "I on Se's site", "site": ["Se", "2i", 0.3033, 0.2989, 0.3545]}, "series": ["Guests on Se's site in Ge4Se3S (P-1)", "I on Se's site in different crystals"], "results": {"r²SCAN+rVV10": {"method": {"name": "r²SCAN+rVV10 supercell at one k-point, searched from several starting structures in PBEsol, corrected for its size, and set against HSE06's band edges, with the energies of the states that are stable or nearly so from a larger supercell of 144 atoms at four k-points", "program": "VASP 6.6.1 for the supercells and the alignment of the band edges, and our DFT code for the host's permittivities, gap in HSE06 and competing phases, with our own scripts for the search, the relaxations and the size correction", "known_error": "As it's run here, 16 levels of single donors were 0.12 eV from measured ones on average, or 39% of their mean depth. It gave no value for 4 more, which may be the harder ones. The tests of the method as it's run here weren't blind: the calculation, and our rules for which values count, were refined after results on those cases had been seen, though nothing was fitted to them. With earlier builds and no larger supercell, a blind test missed our pass mark on 20 donors, whose depths were 0.15 eV from measured ones on average (75% of the mean depth). Formation energies were checked only for 8 interstitial 3d metals in Si, and were 0.43 eV (16%) from measured ones on average, and mostly too low.", "formation_energies": "They are VASP's, all shifted by under 0.01 eV, which is our DFT code's difference from it on single points at a charge of +1, each with its own elements. That is because VASP's PAW files here are lighter."}, "values": {"host_band_gap_in_HSE06_eV": 1.46, "stable_charges": [1, -1], "transition_levels": [{"charges": "+1/-1", "above_valence_band_eV": 1.28, "below_conduction_band_eV": 0.18}], "formation_energy_with_fermi_level_at_valence_band_top_eV": {"+1": 0.83, "-1": 3.39}, "formation_energy_with_fermi_level_in_mid_gap_eV": 1.56, "growth_for_these_energies": {"favours_the_defect": "most", "chemical_potentials_from_elements_at_0_K_eV": {"I": -1.06, "Se": -0.48}, "in_equilibrium_with": ["the phases into which the crystal would decompose, in its place", "elemental Ge", "I₂ gas at 1000 K and 1 bar", "solid GeSe from Alexandria"]}}, "bader_charges": {"method": "Bader's partition of r²SCAN+rVV10's density in our DFT code, on VASP's structures and spins, in units of e. They are usually much smaller than formal charges.", "by_the_cell's_charge": {"+1": {"guest": -0.34, "atom_that_it_replaces": -0.68, "nearest_neighbours": [{"element": "Ge", "count": 4, "mean_charge": 0.74, "in_the_perfect_crystal": 0.73}]}, "−1": {"guest": -0.42, "atom_that_it_replaces": -0.68, "nearest_neighbours": [{"element": "Ge", "count": 6, "mean_charge": 0.66, "in_the_perfect_crystal": 0.73}]}}}, "second_code": {"method": "Our DFT code repeated the stable states in r²SCAN+rVV10 as single points on VASP's structures and spins, with its own PAW files and its own energies of the elements. It then searched each for a lower electronic state, with the spin free and the atoms held. The structures, the band edges, any change in a larger supercell and any hydrogen-like estimate are taken from the first calculation, so those aren't checked.", "levels_above_valence_band": {"(+1/−1)": {"VASP_eV": 1.28, "dft_eV": 1.3, "difference_as_percent_of_the_gap": 1.2}}, "formation_energy_from_the_elements_in_mid_gap": {"VASP_eV": 0.99, "dft_eV": 0.98, "difference_as_percent": -0.3}, "search_by_charge": {"+1": "It found no state more than 0.05 eV lower.", "−1": "It found no state more than 0.05 eV lower."}}}, "HSE06": {"method": {"name": "HSE06 supercell at one k-point, with the atoms relaxed from where r²SCAN+rVV10 left them after a search in PBEsol, and corrected for its size, with r²SCAN+rVV10's changes of energy in a larger supercell of 144 atoms at four k-points", "program": "Our DFT code, after the semilocal runs in VASP 6.6.1, with our own scripts for the search, the relaxations and the size correction", "known_error": "As it's run here, 19 levels of single donors were 0.10 eV from measured ones on average, or 32% of their mean depth. It gave no value for 1 more, which may be the harder ones. The tests of the method as it's run here weren't blind: the calculation, and our rules for which values count, were refined after results on those cases had been seen, though nothing was fitted to them. With an earlier build of VASP, no larger supercell and the atoms held, a blind test missed our pass mark on 20 donors, whose depths were 0.13 eV from measured ones on average (59% of the mean depth)."}, "values": {"host_band_gap_eV": 1.47, "stable_charges": [1, -1], "transition_levels": [{"charges": "+1/-1", "above_valence_band_eV": 1.33, "below_conduction_band_eV": 0.14}]}}, "DD-RSH-CAM": {"method": {"name": "DD-RSH-CAM supercell at one k-point, with the atoms relaxed from where r²SCAN+rVV10 left them after a search in PBEsol, and corrected for its size, with r²SCAN+rVV10's changes of energy in a larger supercell of 144 atoms at four k-points", "program": "Our DFT code, after the semilocal runs in VASP 6.6.1, with our own scripts for the search, the relaxations and the size correction", "known_error": "As it's run here, 20 levels of single donors were 0.15 eV from measured ones on average, or 50% of their mean depth, and mostly too deep. The tests of the method as it's run here weren't blind: the calculation, and our rules for which values count, were refined after results on those cases had been seen, though nothing was fitted to them. With an earlier build of VASP, no larger supercell and the atoms held, a blind test missed our pass mark on 17 donors, whose depths were 0.19 eV from measured ones on average (79% of the mean depth)."}, "values": {"host_band_gap_eV": 1.41, "stable_charges": [1, -1], "further_charges_may_be_stable": true, "transition_levels": [{"charges": "+1/-1", "above_valence_band_eV": 1.31, "below_conduction_band_eV": 0.11}]}}}, "agreement": "The functionals r²SCAN+rVV10, HSE06 and DD-RSH-CAM agree that this defect can turn positive (a donor level) or negative (an acceptor level), and that it is stable at a charge of +1 and −1. A level counts here however deep it is, and needn't dope the crystal. Further charges may be stable in DD-RSH-CAM. The one level that can be compared is (+1/−1): r²SCAN+rVV10, HSE06 and DD-RSH-CAM put it 88%, 90% and 93% of the way up their gaps, and differ by 5% of the gap. These results aren't independent: the hybrids start from r²SCAN+rVV10's structures and spins, or from each other's, and try no other charge, and r²SCAN+rVV10 takes HSE06's band edges.", "formation_energy_from_the_elements_in_mid_gap": {"about": "The guest comes from its element at 0 K, and any atom that it replaces returns to its own, so no compound limits their chemical potentials. The Fermi level is in the middle of HSE06's gap, and each method has its own lowest charge there. The elements have r²SCAN's structures and magnetic orders in each method, but for weak moments and moves worth under 0.05 eV, and any change that r²SCAN found in a larger supercell is added in each. Unless it's noted otherwise, the r²SCAN and rev-vdW-DF2 values are VASP's, shifted by our DFT code's difference from it on single points in r²SCAN. The HSE06 value comes from the same code and supercells as its levels, with no dispersion forces. The rev-vdW-DF2 value comes from single points in VASP on r²SCAN's structures and spins, at each charge within 0.5 eV of the lowest in r²SCAN. HSE06's and rev-vdW-DF2's formation energies haven't been checked against measurements.", "r²SCAN+rVV10": {"program": "VASP, shifted towards our DFT code", "charge": 1, "energy_eV": 0.98}, "HSE06": {"program": "our DFT code", "charge": 1, "energy_eV": 0.92, "by_charge_with_fermi_level_at_valence_band_top_eV": {"+1": 0.19, "−1": 2.85}}, "rev-vdW-DF2": {"program": "VASP, shifted towards our DFT code", "charge": 1, "energy_eV": 0.8}, "agreement": {"on_the_sign": "they agree", "spread_eV": 0.18, "spread_as_percent_of_the_mean_size": 20}}, "explaining_quantities": {"about": "These are for the first supercell, and the charges that came out stable, except those whose energy is only an estimate. Each functional relaxes from the last one's structure, and stops once it's predicted to gain under 8 meV more (16 in r²SCAN, after its first step), so distances may be a few hundredths of an Å off its own minimum, or still the last one's. One k-point can split bonds that should be equal, by as much as 6% for a soft centre in a narrow gap, and so a splitting of that size doesn't show a real distortion. A guest's move off its site may be false too. Orbitals are Kohn–Sham ones at the supercell's one k-point, which misses the band edges, and count from that functional's own valence-band top with no correction for the cell's charge, so they aren't transition levels. The nearest atoms needn't all be bonded.", "host_band_edges_on_r²SCAN+rVV10's_structure_with_the_mean_potentials_aligned": {"r²SCAN+rVV10": {"valence_band_top_eV": 0.0, "conduction_band_bottom_eV": 1.1}, "HSE06": {"valence_band_top_eV": -0.16, "conduction_band_bottom_eV": 1.3}}, "host_static_permittivity_in_r²SCAN_principal_values": [17.0, 17.6, 21.9], "r²SCAN+rVV10": {"moments_and_shares": "within VASP's atomic spheres", "nearest_atoms_of_the_replaced_atom_Å": {"Ge": [2.56, 2.57, 2.57]}, "by_charge": {"+1": {"nearest_atoms_Å": {"Ge": [2.83, 2.86, 3.18, 3.44, 3.49, 3.49]}, "guest_off_its_site_Å": 0.03, "largest_move_of_a_host_atom_Å": 0.65, "the_cell's_moment_μB": 0, "highest_filled_orbital": {"eV": -0.15, "percent_on_the_guest": 2}, "lowest_empty_orbital": {"eV": 1.19, "percent_on_the_guest": 1}}, "-1": {"nearest_atoms_Å": {"Ge": [2.94, 3.06, 3.26, 3.34, 3.36, 3.57, 3.67], "Se": [3.6]}, "guest_off_its_site_Å": 0.12, "largest_move_of_a_host_atom_Å": 1.1, "the_cell's_moment_μB": 0, "highest_filled_orbital": {"eV": 0.1, "percent_on_the_guest": 1}, "lowest_empty_orbital": {"eV": 1.22, "percent_on_the_guest": 1}}}}, "HSE06": {"moments_and_shares": "Hirshfeld's and Voronoi's, in our DFT code", "nearest_atoms_of_the_replaced_atom_Å": {"Ge": [2.56, 2.56, 2.57]}, "by_charge": {"+1": {"nearest_atoms_Å": {"Ge": [2.83, 2.87, 3.17, 3.43, 3.47, 3.48]}, "guest_off_its_site_Å": 0.02, "largest_move_of_a_host_atom_Å": 0.65, "the_cell's_moment_μB": 0, "highest_filled_orbital": {"eV": -0.16, "percent_on_the_guest": 2}, "lowest_empty_orbital": {"eV": 1.55, "percent_on_the_guest": 1}}, "-1": {"nearest_atoms_Å": {"Ge": [2.95, 3.03, 3.29, 3.33, 3.37, 3.56, 3.67], "Se": [3.62]}, "guest_off_its_site_Å": 0.11, "largest_move_of_a_host_atom_Å": 1.12, "the_cell's_moment_μB": 0, "highest_filled_orbital": {"eV": 0.11, "percent_on_the_guest": 1}, "lowest_empty_orbital": {"eV": 1.59, "percent_on_the_guest": 1}}}}, "DD-RSH-CAM": {"moments_and_shares": "Hirshfeld's and Voronoi's, in our DFT code", "nearest_atoms_of_the_replaced_atom_Å": {"Ge": [2.56, 2.57, 2.57]}, "by_charge": {"+1": {"nearest_atoms_Å": {"Ge": [2.84, 2.87, 3.18, 3.42, 3.47, 3.47]}, "guest_off_its_site_Å": 0.02, "largest_move_of_a_host_atom_Å": 0.66, "the_cell's_moment_μB": 0, "highest_filled_orbital": {"eV": -0.14, "percent_on_the_guest": 2}, "lowest_empty_orbital": {"eV": 1.51, "percent_on_the_guest": 1}}, "-1": {"nearest_atoms_Å": {"Ge": [2.96, 3.05, 3.29, 3.33, 3.35, 3.55, 3.67], "Se": [3.62]}, "guest_off_its_site_Å": 0.11, "largest_move_of_a_host_atom_Å": 1.1, "the_cell's_moment_μB": 0, "highest_filled_orbital": {"eV": 0.13, "percent_on_the_guest": 1}, "lowest_empty_orbital": {"eV": 1.55, "percent_on_the_guest": 1}}}}}, "structure": {"host": {"relaxed_in": "r²SCAN+rVV10", "relaxed_by": "our DFT code", "cell": {"a": 5.879, "b": 5.879, "c": 11.485, "alpha": 101.76, "beta": 102.22, "gamma": 100.71}, "sites": [["Ge", "2i", 0.1277, 0.246, 0.1248], ["Ge", "2i", 0.2418, 0.616, 0.6208], ["Ge", "2i", 0.2437, 0.8702, 0.3798], ["Ge", "2i", 0.3627, 0.2547, 0.8678], ["Se", "2i", 0.2075, 0.697, 0.1512], ["Se", "2i", 0.2975, 0.8064, 0.8498], ["Se", "2i", 0.3033, 0.2989, 0.3545], ["S", "2i", 0.1889, 0.2112, 0.6502]], "starting_structure": "an ordered model of a disordered alloy, made by putting other elements into a structure from the Materials Project or the Crystallography Open Database and relaxing it with the learned potential PET-OMat"}, "defect_in_r²SCAN+rVV10": {"supercell_vectors_Å": [[-11.759, 0.017, -0.021], [3.539, -2.952, -10.849], [-3.71, -11.548, 0.007]], "the_16_nearest_atoms_from_the_guest_by_charge_Å": {"+1": [["Ge", 0.06, -2.81, 0.26], ["Ge", 2.81, 0.46, 0.27], ["Ge", -0.72, 0.57, -3.05], ["Ge", -1.41, 1.09, 2.94], ["Ge", -1.1, 3.3, 0.29], ["Ge", -3.44, 0.53, 0.33], ["Se", 2.93, -0.04, -2.23], ["Se", 0.57, -2.92, -2.23], ["Se", 1.11, 1.51, 3.23], ["Se", -0.56, 2.97, -2.22], ["Se", -3.05, 0.01, -2.21], ["S", -1.33, -1.32, 3.27], ["S", -2.33, -2.98, -0.05], ["S", 2.52, 2.83, -0.04], ["Ge", 2.15, -1.72, 2.92], ["Ge", 1.98, 3.19, -2.44]], "-1": [["Ge", 0.09, -2.93, 0.27], ["Ge", -0.72, 0.47, -2.94], ["Ge", -3.23, 0.37, 0.29], ["Ge", -1.09, 3.14, 0.29], ["Ge", -1.36, 0.91, 2.93], ["Ge", 3.52, 0.4, 0.44], ["Se", 2.94, -0.12, -2.07], ["Ge", 2.6, -1.7, 1.95], ["Se", 0.57, -2.9, -2.25], ["Se", 1.14, 1.37, 3.27], ["Se", -0.71, 2.91, -2.24], ["Se", -3.08, -0.1, -2.23], ["S", -2.29, -3.04, 0.01], ["S", 2.03, 3.24, 0.04], ["S", -1.33, -1.47, 3.31], ["Ge", 1.86, 3.21, -2.3]]}}}, "notes": {"on all the methods": ["Charges from +1 to −1 were calculated, in a supercell of 64 atoms whose images lie 11.8 Å apart. There, at one mean-value k-point, away from Γ, VASP relaxed 54 defect structures with PBEsol, and then, with r²SCAN+rVV10, the best at each charge that the defect held. A relaxation stops, often at its first step in the second functional, once it is predicted to gain under 4 meV more in the first or 8 meV in the second (16 after its first step), and that gain is counted. One that runs out of steps may have up to 50 meV left. The size correction (after Kumagai and Oba) uses a static permittivity of 17 to 22 by axis. Of the structures in PBEsol, 16 began from random distortions on the reported site, at charges of +1 and −1, and ten of these came to no usable end. Where PBEsol left other forms near the best there, the lowest few were relaxed in r²SCAN+rVV10 too. Last, one in PBEsol began from the best structure of a nearby charge. That stage found no clearly lower state that is counted. Since the first supercell's size can decide between close structures, one more of them, at a charge of −1, was relaxed in r²SCAN+rVV10 in a larger one too. No clearly lower state came of that. Each of three sites of Se had its own search through the charges. The numbers here are for the site Se3, on which the defect costs least in r²SCAN+rVV10, to within 0.05 eV, at a charge of −1.", "At a charge of −1 the extra electrons spread widely from each of the search's usual starting structures that settled in PBEsol, whose conduction band lies too low. So four distorted starting structures were relaxed again at a k-point where that band lies 0.48 eV higher. The lowest structure that kept those electrons localised was relaxed in r²SCAN+rVV10 at the usual k-point, and kept them there too.", "The levels on the other sites are only for information, and are from r²SCAN+rVV10's energies in the first supercell, counted from HSE06's valence-band top. On Se2 it costs 0.02 eV less in mid-gap, and has (+1/0) shallow, about 0.011 eV from the conduction-band bottom by a hydrogen-like model. On Se1 it costs 0.04 eV more in mid-gap, and has (+1/0) shallow, about 0.011 eV from the conduction-band bottom by a hydrogen-like model.", "Only the nearest neighbours are listed, so longer bonds may be left out.", "An element's sites are numbered in the order in which the structure lists them.", "Every value leaves out spin–orbit coupling, which in r²SCAN+rVV10 hardly changes the host's gap.", "The host was relaxed with its symmetry kept. On a coarser k-mesh that both codes took, VASP's gap with the supercell's PAW files differs from our DFT code's in HSE06 by −0.006 eV (−0.4%), and in DD-RSH-CAM by +0.026 eV (+1.8%).", "DD-RSH-CAM's share of exact exchange comes from the electronic permittivity in r²SCAN, and wasn't made self-consistent. Fitted to the screening in the random-phase approximation on r²SCAN's bands, its inverse range is 1.24 Å⁻¹.", "The search can still miss a lower structure. In 91 settled defects of a random sample, twelve further random starting structures at each charge that they held lowered the least energy at some Fermi level by over 0.1 eV in 11, in r²SCAN's first supercell. The median of those falls was 0.4 eV (17% of the gap), and the largest 1.9 eV. Counting unstable charges too, 27 of 424 states fell by over 0.1 eV. This record's values include no such further random structures.", "To scale any error here, 0.1 eV is 6.9% of this crystal's gap in HSE06. The tests and other runs of ours that the methods' notes cite mostly used earlier builds of the programs."], "on r²SCAN+rVV10": ["Aligned by the mean electrostatic potential, HSE06's valence-band top lies 0.16 eV below r²SCAN+rVV10's, and its conduction-band bottom 0.19 eV above r²SCAN+rVV10's, whose gap is 1.10 eV with the supercell's settings. Unless it is said below, a deep level stays put while those edges move, so its depth changes by that edge's shift.", "With r²SCAN+rVV10, VASP also relaxed the states that are stable or nearly so in a larger supercell, of 144 atoms whose images lie 15.6 Å apart, and corrected them likewise. That changed their energies by +0.01 eV at +1 and +0.11 eV at −1. In that cell they and the perfect crystal were last relaxed with four k-points in place of one, which by itself changed their energies by up to 0.01 eV. The results include those changes, while the structures are the first cell's. Any other charge takes the change of the nearest one that was repeated. Counting from the valence-band top, the first cell alone gave (+1/−1) at 1.23 eV.", "The level (+1/−1) takes more than one electron at once (negative U), and there the charge 0 lies 0.16 eV higher by a hydrogen-like estimate.", "At a charge of +1, it has 4 Ge at 2.83 to 3.44 Å, where Se had 4 Ge at 2.55 to 3.37 Å. At a charge of −1, it has 6 Ge at 2.94 to 3.57 Å, where Se had 6 Ge at 2.55 to 3.40 Å, and 2 Ge atoms have moved 1.1 Å off their sites.", "These energies put the crystal 31 meV per atom above its competing phases of other formulas, so it is taken as level with them, which narrows the chemical potentials' range or fixes them.", "I₂ is taken as no richer than at 1000 K and 1 bar, and all else is at 0 K.", "The chemical potentials rest on energies at 0 K in r²SCAN+rVV10, by our DFT code, of the elements, the host and any competing phases, each relaxed within its symmetry and searched for lower magnetic states in small cells. Those phases were picked from lists of known and predicted crystals by earlier calculations and learned potentials' estimates, so one may have been missed. Unmeasured cells that seem to be only the host with a little of the guest weren't counted."], "on HSE06": ["Our DFT code then relaxed the perfect cell and two of the defect's structures in HSE06, on the same lattice but without dispersion forces. The perfect cell's atoms moved by up to 0.02 Å, which gained 0.02 eV, and the defect's structures were given the same moves beforehand. The valence-band top and the gap of 1.47 eV are HSE06's by our DFT code for the crystal's own cell, whose atoms were relaxed likewise, but on a k-mesh and with its symmetry kept. That widened the gap by 0.01 eV.", "At each structure's end our DFT code searched for a lower electronic state, with the net spin free. The atoms were held in that search, so it can miss a state that is lower only once they have moved. For the states that count it found none more than 0.03 eV lower.", "With r²SCAN+rVV10, VASP also relaxed the states that are stable or nearly so in a larger supercell, of 144 atoms whose images lie 15.6 Å apart, and corrected them likewise. That changed their energies by +0.01 eV at +1 and +0.11 eV at −1. In that cell they and the perfect crystal were last relaxed with four k-points in place of one, which by itself changed their energies by up to 0.01 eV. HSE06 wasn't run in that cell, and its energies at those charges are given the same changes. Any other charge takes the change of the nearest one that was repeated.", "As the Fermi level rises through the gap, the defect's charge goes from +1 to −1. (+1/−1) lies 1.33 eV above the valence-band top and 0.14 eV below the conduction-band bottom. It takes more than one electron at once (negative U), and there the charge 0 lies 0.12 eV higher by a hydrogen-like estimate.", "Counting from the valence-band top, the study from r²SCAN+rVV10's energies, in HSE06's gap of 1.46 eV on r²SCAN's structure, has (+1/−1) at 1.28 eV.", "At a charge of +1, it has 4 Ge at 2.83 to 3.43 Å, where Se had 4 Ge at 2.54 to 3.37 Å. At a charge of −1, it has 6 Ge at 2.95 to 3.56 Å, where Se had 6 Ge at 2.54 to 3.41 Å, and 2 Ge atoms have moved 1.0 to 1.1 Å off their sites.", "The defect's own relaxation in HSE06 gained 0.02 eV at +1 and 0.04 eV at −1."], "on DD-RSH-CAM": ["Our DFT code then relaxed the perfect cell and two of the defect's structures in DD-RSH-CAM, on the same lattice but without dispersion forces. The perfect cell's atoms moved by up to 0.02 Å, which gained 0.01 eV, and the defect's structures were given the same moves beforehand. The valence-band top and the gap of 1.41 eV are DD-RSH-CAM's by our DFT code for the crystal's own cell, whose atoms were relaxed likewise, but on a k-mesh and with its symmetry kept. That hardly changed the gap. DD-RSH-CAM's share of exact exchange falls from 100% at short range to 8% at long range, which is the inverse of the crystal's electronic permittivity, and is half way between at 0.4 Å.", "At each structure's end our DFT code searched for a lower electronic state, with the net spin free. The atoms were held in that search, so it can miss a state that is lower only once they have moved. For the states that count it found none more than 0.03 eV lower.", "With r²SCAN+rVV10, VASP also relaxed the states that are stable or nearly so in a larger supercell, of 144 atoms whose images lie 15.6 Å apart, and corrected them likewise. That changed their energies by +0.01 eV at +1 and +0.11 eV at −1. In that cell they and the perfect crystal were last relaxed with four k-points in place of one, which by itself changed their energies by up to 0.01 eV. DD-RSH-CAM wasn't run in that cell, and its energies at those charges are given the same changes. Any other charge takes the change of the nearest one that was repeated.", "As the Fermi level rises through the gap, the defect's charge goes from +1 to −1. (+1/−1) lies 1.31 eV above the valence-band top and 0.11 eV below the conduction-band bottom. It takes more than one electron at once, but there the charge 0 lies 0.10 eV higher by a hydrogen-like estimate, so near that a negative U isn't shown.", "Counting from the valence-band top, the study from r²SCAN+rVV10's energies, in HSE06's gap of 1.5 eV, has (+1/−1) at 1.28 eV. That puts (+1/−1) 0.18 eV below HSE06's conduction-band bottom.", "At a charge of +1, it has 4 Ge at 2.84 to 3.42 Å, where Se had 4 Ge at 2.55 to 3.36 Å. At a charge of −1, it has 6 Ge at 2.96 to 3.55 Å, where Se had 6 Ge at 2.55 to 3.40 Å, and 2 Ge atoms have moved 1.0 to 1.1 Å off their sites.", "The defect's own relaxation in DD-RSH-CAM gained 0.02 eV at +1 and 0.04 eV at −1.", "The level (+1/−1) lies so near the conduction-band bottom that the charge −1 may not be stable."]}, "run_times": ["HSE06 single point, with a search for lower states, in our DFT code (64 atoms): 206 s on 8 vCPUs (AMD EPYC).", "HSE06 relaxation, with a search for lower states, in our DFT code, 3 runs (64 atoms): 131 to 929 s each on 8 vCPUs (AMD EPYC, Intel Xeon).", "HSE06 band edges of the host in our DFT code (16 atoms): 18 s on 16 vCPUs (AMD EPYC).", "HSE06 relaxation of the host's own cell in our DFT code (16 atoms): 236 s on 8 vCPUs (Intel Xeon).", "HSE06 band edges of the host in our DFT code (16 atoms): 35 s on 8 vCPUs (AMD EPYC).", "DD-RSH-CAM single point, with a search for lower states, in our DFT code (64 atoms): 311 s on 8 vCPUs (AMD EPYC).", "DD-RSH-CAM relaxation, with a search for lower states, in our DFT code, 3 runs (64 atoms): 286 to 632 s each on 8 vCPUs (AMD EPYC, Intel Xeon).", "DD-RSH-CAM band edges of the host in our DFT code (16 atoms): 32 s on 16 vCPUs (AMD EPYC).", "DD-RSH-CAM relaxation of the host's own cell in our DFT code (16 atoms): 495 s on 8 vCPUs (Intel Xeon).", "DD-RSH-CAM band edges of the host in our DFT code (16 atoms): 177 s on 8 vCPUs (Intel Xeon).", "HSE06 single point of a reference in our DFT code, 2 runs (3 to 4 atoms): 17 s each on 8 vCPUs (AMD EPYC).", "r²SCAN+rVV10 single point, with a search for lower states, in our DFT code, 3 runs (64 atoms): 67 to 227 s each on 8 vCPUs (AMD EPYC, Intel Xeon).", "r²SCAN+rVV10 single point of a reference in our DFT code, 2 runs (3 to 4 atoms): 3 to 4 s each on 8 vCPUs (AMD EPYC)."]}